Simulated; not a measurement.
{"formula": "(NH4)4HgBr6", "space_group": "P4/mnc", "property": "relaxed structure and formation energy", "method": {"name": "r²SCAN+rVV10", "program": "dft", "known_error": "On molecular and organic crystals with hydrogen in our tests, none with a Hubbard U, it put 14 formation energies 0.1 eV per atom below their measured enthalpies, and made volumes 5% too small, on average. Its competing phases and elements may have used any of our builds. Put on one zero, their energies agreed within 0.13 meV per atom in nine of ten, but about one magnetic run in fifty ended in another state."}, "notes": ["The values with spin–orbit coupling rest on a further run, with no atom moved. All the others leave it out.", "The hull is built from a list of measured and predicted phases of these elements, in the same method. Most of those were relaxed by a learned potential and then loosely by DFT, which in a few left the potential's cell as it was.", "The formation energy leaves out zero-point energy, which matters with so much hydrogen, and in our tests those of compounds rich in N–H bonds lay 0.06 to 0.19 eV per atom below their measured enthalpies.", "The cohesive energy is relative to free atoms, and not to free molecules.", "A label such as H1 counts that element's sites, in the structure's order.", "In a crystal of molecules, the gap in r²SCAN+rVV10 was typically 35 to 45% narrower than by G₀W₀ in our tests."], "structure": {"cell": {"a": 9.006, "c": 8.802}, "sites": [["N", "8g", 0.1443, 0.6443, 0.25], ["H", "16i", 0.0549, 0.6428, 0.1762], ["H", "16i", 0.142, 0.741, 0.3111], ["Hg", "2a", 0, 0, 0], ["Br", "4e", 0, 0, 0.2883], ["Br", "8h", 0.1352, 0.3246, 0]], "relaxed_in": "r²SCAN+rVV10", "before_relaxation": {"source": "a calculated one from the Materials Project", "space_group": "Pnnm", "cell": {"a": 9.13, "b": 9.483, "c": 9.124}, "sites": [["N", "8h", 0.149, 0.3519, 0.2512], ["H", "8h", 0.0734, 0.3023, 0.1842], ["H", "8h", 0.0972, 0.4189, 0.324], ["H", "8h", 0.2084, 0.2784, 0.3122], ["H", "8h", 0.2217, 0.41, 0.1894], ["Hg", "2a", 0, 0, 0], ["Br", "4e", 0, 0, 0.2826], ["Br", "4g", 0.1379, 0.6796, 0], ["Br", "4g", 0.3255, 0.1223, 0]]}}, "values": {"formation_energy_eV_per_atom": -0.59, "energy_above_hull_meV_per_atom": 3, "cohesive_energy_eV_per_atom": 3.04, "band_gap_eV": 2.5, "gap_is_direct": false, "least_direct_gap_eV": 2.63, "density_g_per_cm3": 3.5, "volume_Å3_per_atom": 13.22, "magnetic_order": "none", "formation_energy_with_spin_orbit_eV_per_atom": -0.589, "band_gap_with_spin_orbit_eV": 2.46, "least_direct_gap_with_spin_orbit_eV": 2.6, "dimensions_of_bonding": 0, "is_polar": false, "nearest_neighbours_Å": {"N–H": 1.02, "H–Br": 2.33, "Hg–Br": 2.54}, "neighbours": {"N": "4 H (2 at 1.02 and 2 at 1.03 Å)", "H1": "1 N at 1.03 Å, facing 1 Br at 2.33 Å (N–H···Br 171°)", "H2": "1 N at 1.02 Å, facing 1 Br at 2.67 Å (N–H···Br 136°)", "Hg": "6 Br (2 at 2.54 and 4 at 3.17 Å, the nearest two 180° apart)", "Br1": "1 Hg at 2.54 Å", "Br2": "2 H at 2.33 Å (bonded to other atoms) and 1 Hg at 3.17 Å"}, "lowest_mixture_of_other_formulas": [{"formula": "NH4Br", "space_group": "P-43m", "share_of_atoms": 0.889, "formation_energy_eV_per_atom": -0.6, "structure_is_from": "the Materials Project"}, {"formula": "HgBr2", "space_group": "Cmc2_1", "share_of_atoms": 0.111, "formation_energy_eV_per_atom": -0.542, "structure_is_from": "the Materials Project"}], "energy_above_that_mixture_meV_per_atom": 3}, "notes_on_the_results": {"notes": ["DFT reaches this structure both by itself and after a learned potential has taken the relaxation's first steps. No distortion of lower symmetry was looked for, except any that an order of spins or orbitals brings, so the crystal may be unstable against one.", "The crystal's relaxation began in space group Pnnm with 54 atoms in the primitive cell, and ended within 0.03 Å of the higher symmetry of space group P4/mnc.", "The strongest bonds, judged by their lengths, form separate HgBr₆ and NH₄ groups, and the shortest contact between those is H–Br at 2.33 Å. Between atoms other than H it is N–Br at 3.35 Å.", "The formation energy is relative to N₂ molecules, H₂ molecules, solid Hg and solid Br₂.", "No other structure of this formula was found to lie lower.", "The relaxed crystal is itself among the listed phases, one from the Materials Project, and the Materials Project or the COD lists a sample in that entry's space group, which needn't be the relaxed crystal's.", "No moments survive from a start with parallel spins.", "The band gap is indirect, from R to Γ. The least direct gap lies at Γ."]}, "run_times": {"relaxation_and_ground_state": ["The learned potential PET-MAD, first guess at the structure, which DFT may not use (54 atoms): 35 s on 4 vCPUs (AMD EPYC).", "r²SCAN+rVV10 single point, 3 runs (54 atoms, 3×3×3 k-mesh): from 8 s to 17 s (spin-polarised) on 16 vCPUs (Intel Xeon), summing to 39 s.", "r²SCAN+rVV10 relaxation, 4 runs (54 atoms): from 8 s (54 k-points, 2 steps) to 27 s (3×3×3 k-mesh, 9 steps) on 16 vCPUs (Intel Xeon), summing to 65 s.", "r²SCAN+rVV10 single point with band energies, 2 runs (54 atoms, 3×3×3 k-mesh): 12 s (bands at 31 k-points) and 24 s (bands at 53 k-points) on 16 vCPUs (Intel Xeon).", "r²SCAN+rVV10+SOC single point with band energies (54 atoms, 3×3×3 k-mesh, bands at 12 k-points): 26 s on 16 vCPUs (Intel Xeon).", "Together these used 47 vCPU-minutes."]}}